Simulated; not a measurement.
{"formula": "CoO", "space_group": "R-3m", "property": "the optical frequencies, with the atoms that move in each", "method": {"name": "lattice dynamics at Γ, starting from the crystal as relaxed in r²SCAN+U (U = 2.3 eV on Co)", "program": "our DFT code", "run_in": "r²SCAN+U", "as_run": ["Our DFT code calculated the vibrations at Γ from displacements in r²SCAN+U, for the relaxed crystal, in its magnetic order."], "in_general": "The harmonic frequencies at the zone centre of the primitive cell are calculated in the ground state's own method and magnetic order, for a metal or an insulator. They leave out the longitudinal shift, anharmonicity and the rest of the zone, so they can't show that a crystal is stable. Against 15 or more crystals' measurements, r²SCAN's and HSE06's highest frequency was typically 2 or 3% off, more if soft. Our DFT code gives the force constants, or VASP the forces on displaced atoms, from which our own scripts take them. The scripts impose the crystal's symmetry and the acoustic sum rule, and find the modes."}, "notes": ["Our DFT code calculated the vibrations at Γ from displacements in r²SCAN+U, for the relaxed crystal, in its magnetic order."], "values": {"lowest_optical_vibration_at_Γ_in_cm⁻¹": 306, "highest_vibration_at_Γ_without_the_longitudinal_shift_in_cm⁻¹": 371}, "structure": {"cell": {"a": 3.025, "c": 7.321}, "sites": [["Co", "3a", 0, 0, 0], ["O", "3b", 0, 0, 0.5]], "relaxed_in": "r²SCAN+U (U = 2.3 eV on Co)", "starting_structure": "a measured one from the Crystallography Open Database"}, "notes_on_the_results": {"notes": ["Optical vibrations at Γ in cm⁻¹, each with the element that has the largest share of its kinetic energy: 306 (79% O), 371 (×2, 79% O). In a polar crystal these are the transverse frequencies.", "Each element's frequency in cm⁻¹, if one of its atoms moved in every primitive cell, all in step, with the other atoms held, as a root mean square over sites and directions: Co 162 and O 311. That leaves out the forces between an atom and its own copies, the nearest 3.0 Å away, so an atom that moved alone could be far faster. The root mean square of all the frequencies at Γ, with the three acoustic ones as zero, is 248 cm⁻¹."]}, "run_times": {"this_calculation": ["Our DFT code, r²SCAN+U finite-difference Γ-point phonons with their ground state (4 atoms, 256 k-points, spin-polarised): 76 s on 4 vCPUs (Intel Xeon)."]}}